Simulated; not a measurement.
{"formula": "RbPdPaS3", "space_group": "Cmcm", "property": "effective masses", "method": {"name": "r²SCAN+rVV10 without spin–orbit coupling or phonons, as the bare bands' conductivity masses, averaged over each edge's carriers at 300 K", "program": "The DFT code and BoltzTraP2 26.3.1"}, "notes": ["A carrier's mass is the harmonic mean over directions.", "The distance to the next band is the least at one k-point, among the states within 0.1 eV of the edge.", "Values are capped at 50 mₑ. A heavier mass is only rough, and the interpolation's noise can make it far too light.", "In reality an actinide's 5f bands are much changed by spin–orbit coupling and by correlation, which are left out, so the figures for any edge that is made of them are only a rough guide.", "Coordinates of k are in the reciprocal axes of the conventional cell.", "The remaining notes are on the crystal's structure and ground state.", "Few compounds of Pa have been made, so a missing competing phase is likelier than usual.", "With spin–orbit coupling a gap in r²SCAN+rVV10 is usually too narrow, so it needn't be nearer the real one than the gap without."], "caution": "Some of these results are doubtful; see the notes after them.", "structure": {"cell": {"a": 4.003, "b": 14.313, "c": 10.155}, "sites": [["Rb", "4c", 0, 0.2563, 0.25], ["Pd", "4c", 0, 0.5375, 0.25], ["Pa", "4a", 0, 0, 0], ["S", "4c", 0, 0.9393, 0.25], ["S", "8f", 0, 0.377, 0.5446]], "relaxed_in": "r²SCAN+rVV10", "starting_structure": "a calculated one from the Alexandria database"}, "values": {"electron_mass_mₑ": 10, "electron_masses_by_direction_mₑ": {"along a": 3.7, "along b": "over 50", "along c": "over 50"}, "electron_density_of_states_mass_mₑ": 17, "effective_density_of_conduction_states_at_300_K_per_cm3": 1.7e+21, "conduction_bottom_at": "zone-boundary point k = (0.5, 0.5, 0)", "distance_to_the_next_conduction_band_eV": 0.0, "hole_mass_mₑ": 1.7, "hole_masses_by_direction_mₑ": {"along a": 0.71, "along c": 3.7, "along b": 25}, "hole_density_of_states_mass_mₑ": 2.9, "effective_density_of_valence_states_at_300_K_per_cm3": 1.3e+20, "valence_top_at": "zone-boundary point k = (0, 1, 0)", "distance_to_the_next_valence_band_eV": 0.0}, "ground_state": {"method": "r²SCAN+rVV10", "program": "dft", "energy_above_hull_meV_per_atom": 0, "magnetic_order": "none"}, "notes_on_the_results": {"notes": ["Electrons, whose edge lies at the zone-boundary point k = (0.5, 0.5, 0): 3.66 mₑ along a, 66 along b and 160 along c, with a harmonic mean of 10.2. Their density-of-states mass, with all bands and valleys, is 16.6 mₑ. At the edge's own wavevector, the next band lies 0.02 eV higher. Among the states within 0.1 eV of the edge, that vertical distance falls to zero.", "HSE06 puts the conduction bottom near k = (0.33, 1, 0), so the electrons' masses may differ from these.", "The gap of these bands, 0.76 eV, is well under HSE06's with spin–orbit coupling, 1.40, so their edges may be other states than the real ones, or have other shapes.", "The remaining notes are on the crystal's structure and ground state.", "At its size, the gap in r²SCAN+rVV10 is typically 20 to 40% too narrow, by our tests, and can be under half the real one."], "on_the_method": {"known_error": "We have no test on bands as narrow as its electrons', whose masses depend strongly on the functional, and whose real carriers often hop as small polarons."}}, "run_times": {"this_property": ["r²SCAN+rVV10 single point with band energies, 5 runs (12 atoms, 96 k-points): from 5 s (bands at 42 k-points) to 32 s (bands at 320 k-points) on 16 vCPUs, summing to 75 s.", "BoltzTraP2, band interpolation and Boltzmann transport (12 atoms, 13 bands, 484 irreducible k-points): 6 s on 4 vCPUs (Intel Xeon).", "Together these used 20 vCPU-minutes."]}}